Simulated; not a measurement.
{"formula": "CrCoP2", "space_group": "Pmc2_1", "property": "orbital make-up of the electronic states", "method": {"name": "r²SCAN, with Löwdin's projections of the states", "program": "our DFT code", "known_error": "In our tests on 61 crystals, our DFT code and VASP agreed within 0.05 eV on a centre and 1 point on a share nine times in ten, but another choice of orbitals often changes a share by 10 to 60% of itself, and typically moves a centre by 0.1 eV, or by 0.3 for an early metal's d and 0.7 for a metal's p."}, "notes": ["Our DFT code projects the states on free atoms' orbitals, made orthogonal by Löwdin's method, and our own script averages over energy, so counts and shares are approximate.", "A shell's centre is the mean energy of the middle 80% of its filled states, over all its element's atoms, and its marks are the means around their 10% and 90% points. Its count includes its share of the bonds, so a formally empty shell has one too.", "Energies are from the Fermi level, and states are counted down to −12 eV, or −17 for Cr 3d and P 3p. A shell may have gaps between its marks, so its centre is a mean and needn't be a level. Weight in a distant band can pull a mark far out, and the centre too.", "Densities of states are of both spins, and are converged to about 5%, except beside narrow peaks and in dips. Those at the Fermi level are averaged over about 0.1 eV, so beside a steep edge they take in its tail.", "The rest of the states lies in shells that aren't named, such as most elements' outer s, or in no orbital, as between the atoms. Most metals' empty p shells aren't projected on, so their neighbours' counts and shares take in part of that weight.", "The remaining notes are on the crystal's structure and ground state.", "r²SCAN puts the magnetic metals Cr, Fe and Co too low in energy beside many of their compounds, so one that has been made can seem unstable, most of all where that element is among its competing phases.", "r²SCAN can give a metal moments that are too large, or that the real one lacks, and can choose the wrong order."], "values": {"filled_shells": {"Cr 3d": {"electrons_per_atom": 5.3, "centre_eV": -2.47, "lower_mark_eV": -6.4, "upper_mark_eV": -0.6}, "Co 3d": {"electrons_per_atom": 8.0, "centre_eV": -2.41, "lower_mark_eV": -4.9, "upper_mark_eV": -0.8}, "P 3p": {"electrons_per_atom": 3.6, "centre_eV": -4.89, "lower_mark_eV": -8.2, "upper_mark_eV": -2.2}}, "states_at_the_fermi_level_per_eV_per_atom": 0.37, "mean_states_per_eV_per_atom_in_ranges_from_the_fermi_level": {"−1.5 to 0 eV": 0.79, "−0.3 to 0 eV": 0.4, "0 to 0.3 eV": 0.39, "0 to 1.5 eV": 0.47}, "shares_at_the_fermi_level_percent": {"Cr 3d": 44, "Co 3d": 35, "P 3p": 13, "the rest": 7}, "states_at_the_fermi_level_per_eV_per_atom_of_its_element": {"Cr 3d": 0.65, "Co 3d": 0.52, "P 3p": 0.094}}, "structure": {"cell": {"a": 3.195, "b": 5.767, "c": 5.205}, "sites": [["Cr", "2a", 0, 0.0501, 0], ["Co", "2b", 0.5, 0.4504, 0.0031], ["P", "2a", 0, 0.3317, 0.3135], ["P", "2b", 0.5, 0.1884, 0.69]], "relaxed_in": "r²SCAN", "starting_structure": "a calculated one, made by putting other elements into a structure from the Materials Project or the Crystallography Open Database and relaxing it with the learned potential PET-OMat"}, "ground_state": {"method": "r²SCAN", "program": "our DFT code", "energy_above_hull_meV_per_atom": 33, "magnetic_order": "antiferromagnetic"}, "notes_on_the_results": {"notes": ["Within 1.5 eV of the Fermi level the density of states, per eV and atom and averaged over about 0.1 eV, is highest (1.20) at −1.00 eV. Within 1.5 eV of the Fermi level it is lowest (0.34) at −0.45 eV."]}, "run_times": {"this_property": ["Our DFT code, r²SCAN single point with density of states (16 atoms, 7×7×7 k-mesh, 1,872-point k-mesh for the density of states, spin-polarised): 1.7 min on 16 vCPUs (AMD EPYC)."]}}